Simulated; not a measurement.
{"formula": "Sr2PdCu3Sn4", "space_group": "P-4m2", "property": "Mössbauer parameters", "of": {"nucleus": "119Sn"}, "method": {"name": "r²SCAN", "program": "dft", "known_error": "In our tests its isomer shifts missed 27 measured ones by 0.12 mm/s on average, and its splittings were typically a quarter off, and too large for tin(II)."}, "notes": ["The parameters are for atoms at rest. Velocities are for the γ ray of 23.87 keV. The splitting has the sign of eQVzz, for the excited level's tabulated quadrupole moment Q of −132 mb (Stone, IAEA, INDC(NDS)-0833, 2021). A site's number counts its element's sites in the structure's order.", "The isomer shift is against CaSnO₃ or SnO₂, from the density at the nucleus by a straight line that is fitted to the measured shifts of 27 sites. How well it ranks similar crystals hasn't been tested.", "Spin–orbit coupling is left out, which can move the gradients at and beside Sn. In our tests it moved some heavy elements' by next to nothing, and Bi's in Bi₂Se₃ by over half."], "structure": {"cell": {"a": 4.573, "c": 10.736}, "sites": [["Sr", "2g", 0, 0.5, 0.2422], ["Pd", "1a", 0, 0, 0], ["Cu", "1b", 0.5, 0.5, 0], ["Cu", "2g", 0, 0.5, 0.6326], ["Sn", "1c", 0.5, 0.5, 0.5], ["Sn", "1d", 0, 0, 0.5], ["Sn", "2g", 0, 0.5, 0.8759]], "relaxed_in": "r²SCAN", "starting_structure": "a calculated one from the Alexandria database"}, "values": {"sites": {"Sn1": {"isomer_shift_mm_per_s": 2.05, "quadrupole_splitting_mm_per_s": 1.32, "Vzz_1e21_V_per_m2": -15.9, "asymmetry": 0, "Vzz_axis": "along c"}, "Sn2": {"isomer_shift_mm_per_s": 2.05, "quadrupole_splitting_mm_per_s": 1.28, "Vzz_1e21_V_per_m2": -15.4, "asymmetry": 0, "Vzz_axis": "along c"}, "Sn3": {"isomer_shift_mm_per_s": 1.81, "quadrupole_splitting_mm_per_s": -0.19, "Vzz_1e21_V_per_m2": 2.29, "asymmetry": 0.12, "Vzz_axis": "along c (towards a neighbouring Cu)"}}, "mean_isomer_shift_mm_per_s": 1.93}, "ground_state": {"method": "r²SCAN", "program": "dft", "energy_above_hull_meV_per_atom": 31, "magnetic_order": "none"}, "notes_on_the_results": {"notes": ["At Sn3, a coarser mesh of k-points changes the quadrupole splitting by 0.01 mm/s.", "By Löwdin's projections, Sn1's valence shell holds 1.47 s and 2.92 p electrons, of which the p orbital along the axis of Vzz holds 1.15 electrons, and the two across it 0.88 each on average; Sn2's valence shell holds 1.47 s and 2.92 p electrons, of which the p orbital along the axis of Vzz holds 1.15 electrons, and the two across it 0.89 each on average; Sn3's valence shell holds 1.40 s and 3.08 p electrons, of which the p orbital along the axis of Vzz holds 1.01 electrons, and the two across it 1.04 each on average. These counts move charge from anions to cations, so they compare only between sites with like neighbours, and to about 0.03 electron. In our tests such counts followed large changes of a gradient, but not always those of about 10%. In a few test crystals an s electron was worth about +3.6 mm/s of shift, and a p electron −0.4."]}, "run_times": {"this_property": ["r²SCAN single point with electric field gradients (10 atoms, 1,690 k-points): 32 s on 16 vCPUs (AMD EPYC).", "r²SCAN single point with electric field gradients (10 atoms, 784 k-points): 64 s on 4 vCPUs (AMD EPYC).", "r²SCAN single point (10 atoms, 384 k-points): 51 s on 4 vCPUs (AMD EPYC).", "Together these used 16 vCPU-minutes."]}}